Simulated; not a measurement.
{"property": "formation energy and charge levels of a defect in a 2D semiconductor or insulator", "host": "monolayer PdSe₂ (pentagonal)", "formula": "PdSe2", "defect": "Pt on a site of Pd beside a vacancy on a site of Se", "symbol": "Pt_Pd–v_Se", "series": ["Atoms on a site of Pd, beside a vacancy on a site of Se, in monolayer PdSe₂, with what is put in changing", "Monolayers with Pt on the site of a cation beside a vacancy on the site of an anion, with the host changing"], "method": "Plane-wave PAW DFT in our DFT code, on a free-standing monolayer that repeats only in its plane, with no symmetry and no vibrations. r²SCAN+rVV10 made 78 rough relaxations in a cell of 48 sites at one k-point, from different sites, remade bonds, random moves and net spins, and from the lowest neutral shapes among 120 relaxations in a learned potential. The search had no starts from the learned potential PET-MAD. In 3,051 other cases its starts gave a neutral form over 0.1 eV (4% of a typical gap) below the other first starts' in 1.0%, and such a form of another defect in 2.4%. That test covered only neutral states. r²SCAN+rVV10 relaxed the lowest few at each charge in the main cell of 72 sites at Γ, and HSE06, which has no dispersion here, relaxed the lowest few of those, and each charge's shape at the next. r²SCAN+rVV10 also tried HSE06's lowest. rev-vdW-DF2 relaxed only r²SCAN+rVV10's lowest, or failing that HSE06's. Each of these three functionals has its own lattice, which is held. Forces were brought under 0.025 eV/Å. The charges from −2 to +2 were tried. The screened hybrid is a single point on HSE06's structure. It is r²SCAN with a share of exact exchange that follows the sheet's calculated screening, from 7% at short range to 100% at long range. Spin–orbit coupling is only in the values that name it, which are single points with any moment along the normal. Each listed charge's lowest state in the main cell was tested by our DFT code's search for lower electronic states. A charged cell is corrected to a lone defect by our own form of the dielectric-slab correction (after Komsa and others, Phys. Rev. X 4, 031044), with r²SCAN+rVV10's static polarisabilities and the far atoms' potentials. The large cell has 180 sites.", "lab_check_and_known_error": "This kind missed its lab check for levels, sites and ionisation energies, and passed it for the type of doping. The levels were measured by tunnelling in Mo and W dichalcogenides on substrates, while these sheets are free, and are themselves uncertain by 0.1 to 0.35 eV. With spin–orbit shifts added, HSE06's one-electron levels missed 21 measured depths by 0.30 eV on average (14% of the gap, against a mark of 10%), mostly by being shallower, and ordered 87% of clearly different pairs rightly. Its charge transition levels missed 12 by 0.29 eV (15%), the screened hybrid's by 0.27 (14%), and both ordered only 55% rightly. HSE06 had the measured type of doping in 24 of 26 cases, and the site, shape or spin in 10 of 14, some of them measured on thicker crystals, and two hosts' ionisation energies missed by 3% on average. Before doubtful measurements were set aside those were 25 of 29, 10 of 15 and, for three hosts, 6%. No formation energy was checked against a measurement. In r²SCAN+rVV10, and mostly in Mo and W dichalcogenides, a cell about twice as large moved formation energies and levels by 0.02 eV on average (under 1% of the mean energy or gap), though a shallow carrier's can move by 0.2. In that functional VASP repeated 49 formation energies to 0.02 eV on average (0.7% of their mean size), and 99 levels to under 0.01 eV (0.3% of the gap). In 59 cases from across this kind, a search with three times the starts found an HSE06 state that was over 0.1 eV lower (4% of a typical gap) at 10 of 195 charges, by up to 0.85 eV, though at none in a Mo or W dichalcogenide.", "definitions": "A defect counts as named while its guests stay near their sites and no other atom leaves its own by most of a bond. Other defects of the same atoms, such as swaps, weren't searched in full. Charge transition levels are thermodynamic, between the lowest shapes and spins found at each charge, and include the weakly screened energy of charging a sheet in vacuum. Of the band gaps, only the screened hybrid's and G₀W₀'s have that energy too, so a level just beyond another method's edge (a negative depth) can be inside a free sheet's gap. The screened hybrid's depths can be a few tenths of an eV too large, as its gap is mostly wider than G₀W₀'s and lacks spin–orbit coupling. A substrate or a dielectric would narrow the gap, and make donors and acceptors shallower. A carrier spreads over the cell if its mean weight on the outer half of the atoms is over 60% of that on all. A charge that is only such a carrier isn't counted, and a method that doesn't hold a charge has no value for its levels. A defect that is positive at mid-gap acts as a donor, and one that is negative as an acceptor, while a neutral one may still be a deep trap. There two charges are given where a level lies within 0.1 eV, and a neutral defect's spread carrier counts as given up. The screening length is 2π times the in-plane polarisability. One-electron levels are Kohn–Sham eigenvalues above that method's valence band, aligned by the far atoms with no charge correction. They're among the ten bands on either side of the last filled one, less those that spread over the cell. Without spin or spin–orbit coupling each holds two electrons. HSE06's solid reservoirs have r²SCAN+rVV10's cells, which are scaled to its own minimum unless they hold layers, chains or molecules. In a limit that is rich in one of the host's elements, the monolayer sets the other's, and no further compound is considered. A method in which the monolayer is unstable against its elements has no such limits. Heights count from the bent sheet, and nearest atoms are in Å from the defect's middle, with z along the normal. Moments are Hirshfeld's. A small v is a vacancy.", "notes": ["In HSE06 at the charges 0 and +1 the empty site lies about 3.7 Å from the Pt's, and not among its nearest at 2.4 Å, so the pair's name fits loosely.", "HSE06 suits metals poorly, so its formation energies that rest on metallic Pd are less sure, though the levels don't rest on that. In HSE06, r²SCAN+rVV10 and rev-vdW-DF2 that metal has a cohesion of about 3.0, 4.4 and 4.0 eV an atom.", "HSE06 suits metals poorly, so its formation energies that rest on metallic Pt are less sure, though the levels don't rest on that. In HSE06, r²SCAN+rVV10 and rev-vdW-DF2 that metal has a cohesion of about 4.9, 6.1 and 5.9 eV an atom.", "At the charge +2 the atoms ended in HSE06 as another defect than when neutral, or didn't settle, so the levels and the stable charges leave it out.", "In HSE06 the level to the charge -2 lies well inside the conduction band, and isn't listed.", "In HSE06 the charge +1 is stable over less than 0.15 eV, which is within the method's error."], "host_values": {"lattice_constants_Å": {"HSE06": [5.681, 5.846], "r²SCAN+rVV10": [5.642, 5.846], "rev-vdW-DF2": [5.678, 5.882]}, "bonds_in_HSE06_Å": {"Se–Se": [2.37], "Pd–Se": [2.43, 2.44]}, "band_gap_eV": {"HSE06": 2.21, "screened hybrid": 2.8, "r²SCAN+rVV10": 1.61, "rev-vdW-DF2": 1.39, "r²SCAN+rVV10 with spin–orbit coupling": 1.6, "G₀W₀ from r²SCAN, on HSE06's structure": 2.54}, "valence_band_from_the_vacuum_eV": {"HSE06": -5.97, "screened hybrid": -6.3, "r²SCAN+rVV10": -5.61, "rev-vdW-DF2": -5.6, "r²SCAN+rVV10 with spin–orbit coupling": -5.61}, "static_screening_length_in_r²SCAN+rVV10_Å": 28.5, "formation_energy_eV_per_formula_unit": {"HSE06": -1.3, "r²SCAN+rVV10": -0.51, "rev-vdW-DF2": -0.38}}, "formation_energy_when_neutral_eV": {"from fcc Pt, fcc Pd and solid Se (P3_121)": {"HSE06": 2.33, "r²SCAN+rVV10": 2.2, "rev-vdW-DF2": 2.04, "r²SCAN+rVV10 in the large cell": 2.17}, "on the two limits": "They are lower bounds, since a guest's own compounds with the host's elements may form first, which can raise them by several eV.", "Se-rich, with Pt from fcc Pt": {"HSE06": 1.03, "r²SCAN+rVV10": 1.69, "rev-vdW-DF2": 1.66}, "Pd-rich, with Pt from fcc Pt": {"HSE06": 1.68, "r²SCAN+rVV10": 1.94, "rev-vdW-DF2": 1.85}}, "energy_to_part_it_into_its_two_neutral_defects_eV": {"HSE06": -0.06, "r²SCAN+rVV10": -0.1, "rev-vdW-DF2": -0.08}, "charge_with_the_Fermi_level_at_mid_gap": {"HSE06": "0", "screened hybrid": "0", "r²SCAN+rVV10": "0", "rev-vdW-DF2": "0"}, "charges_stable_within_the_gap": {"HSE06": [1, 0, -1], "screened hybrid": [1, 0, -1]}, "charge_transition_levels": [{"transition": "(+1/0)", "from_the_vacuum_eV": {"HSE06": -5.95, "screened hybrid": -5.95, "r²SCAN+rVV10": -5.82, "rev-vdW-DF2": -5.85, "r²SCAN+rVV10 with spin–orbit coupling": -5.8, "r²SCAN+rVV10 in the large cell": -5.81}, "above_the_valence_band_eV": {"HSE06": 0.03, "screened hybrid": 0.35, "r²SCAN+rVV10": -0.21, "rev-vdW-DF2": -0.25, "r²SCAN+rVV10 with spin–orbit coupling": -0.19, "r²SCAN+rVV10 in the large cell": -0.19}, "below_the_conduction_band_eV": {"HSE06": 2.19, "screened hybrid": 2.45, "r²SCAN+rVV10": 1.82, "rev-vdW-DF2": 1.64, "r²SCAN+rVV10 with spin–orbit coupling": 1.8, "r²SCAN+rVV10 in the large cell": 1.8}}, {"transition": "(0/-1)", "from_the_vacuum_eV": {"HSE06": -4.11, "screened hybrid": -4.16, "r²SCAN+rVV10": -4.13, "rev-vdW-DF2": -4.25, "r²SCAN+rVV10 with spin–orbit coupling": -4.13, "r²SCAN+rVV10 in the large cell": -4.12}, "above_the_valence_band_eV": {"HSE06": 1.86, "screened hybrid": 2.14, "r²SCAN+rVV10": 1.48, "rev-vdW-DF2": 1.34, "r²SCAN+rVV10 with spin–orbit coupling": 1.47, "r²SCAN+rVV10 in the large cell": 1.49}, "below_the_conduction_band_eV": {"HSE06": 0.35, "screened hybrid": 0.66, "r²SCAN+rVV10": 0.13, "rev-vdW-DF2": 0.05, "r²SCAN+rVV10 with spin–orbit coupling": 0.13, "r²SCAN+rVV10 in the large cell": 0.12}}], "agreement_of_the_methods": "HSE06, r²SCAN+rVV10 and rev-vdW-DF2 agree on the sign of the formation energy from the elements, and span 0.29 eV, or 12% of the largest. HSE06, screened hybrid, r²SCAN+rVV10 and rev-vdW-DF2 agree on its charge at mid-gap. From the vacuum, the 4 functionals' (+1/0) levels span 0.13 eV, or 6% of HSE06's gap. From the vacuum, the 4 functionals' (0/-1) levels span 0.14 eV, or 6% of HSE06's gap.", "states": [{"charge": 1, "method": "HSE06", "net_spin_μB": 1, "structure": "One Pt lies 0.08 Å along the normal and 0.09 Å sideways from a site of Pd, with 4 Se at 2.41 (×3) and 2.44 Å. A site of Se is empty, and around it Pd–Pd is 4.07 Å, against 4.08 Å in the perfect sheet and Pd–Se is 3.01 and 3.46 Å, against 3.60 and 3.74 Å in the perfect sheet. The two sites are 3.74 Å apart. The sheet bends by 0.2 Å across the cell.", "largest_moments_μB": ["Se 0.64", "Pt 0.18", "Pd 0.09"], "Bader_charges_e": ["Pt +0.06"], "one_electron_levels_in_the_gap_eV": {"HSE06": ["1.36: up, empty, 52% on Se, 46% on Pd", "1.62: up, empty, 53% on Se, 46% on Pd", "0.67: down, empty, 69% on Se, 17% on Pt, 15% on Pd", "1.38: down, empty, 52% on Se, 46% on Pd", "1.62: down, empty, 53% on Se, 46% on Pd"], "r²SCAN+rVV10 with spin–orbit coupling": ["0.15: empty", "0.91 (×2): empty", "1.10 (×2): empty"]}, "charge_correction_eV": 0.63, "nearest_atoms": ["Pt -0.27 -1.79 -0.21", "Se -0.63 0.58 0.00", "Se -2.48 -2.41 0.62", "Pd 2.35 1.02 0.01", "Se 0.27 -4.07 -0.77", "Se 1.97 -1.19 -0.90", "Pd -0.39 4.03 0.05", "Se 1.81 4.66 -0.75", "Pd -3.06 1.16 -0.11", "Se 3.01 3.29 0.76", "Se 3.12 -2.54 0.67", "Se -3.77 -1.08 -0.84", "Se -2.60 3.36 0.80", "Se -0.97 -5.42 0.74"], "next_states_found": [{"higher_by_eV": {"HSE06": 0.37}, "net_spin_μB": 1, "structure": "One Pt lies 0.17 Å along the normal and 0.08 Å sideways from a site of Pd, with 3 Se at 2.35 and 2.42 (×2) Å. A site of Se is empty, and around it Pd–Se is 3.04 Å, against 3.60 Å in the perfect sheet. The two sites are 2.43 Å apart. The sheet bends by 0.2 Å across the cell."}]}, {"charge": 0, "method": "HSE06", "net_spin_μB": 0, "structure": "One Pt lies 0.05 Å along the normal and 0.08 Å sideways from a site of Pd, with 4 Se at 2.38, 2.42 (×2) and 2.51 Å. A site of Se is empty, and around it Pd–Pd is 3.95 Å, against 4.08 Å in the perfect sheet and Pd–Se is 2.86 and 3.34 Å, against 3.60 and 3.74 Å in the perfect sheet. The two sites are 3.75 Å apart. Of the host's atoms, these have drawn together: Pd–Se from 3.60 to 2.86 Å.", "Bader_charges_e": ["Pt +0.02"], "one_electron_levels_in_the_gap_eV": {"HSE06": ["0.21: filled, 68% on Se, 18% on Pd, 13% on Pt", "1.71: empty, 53% on Se, 44% on Pd", "1.88: empty, 54% on Se, 45% on Pd"], "r²SCAN+rVV10 with spin–orbit coupling": ["0.06 (×2): filled", "0.21 (×2): filled", "1.12 (×2): empty", "1.29 (×2): empty"]}, "nearest_atoms": ["Pt -0.28 -1.79 -0.10", "Se -0.54 0.65 0.45", "Se -2.47 -2.41 0.70", "Pd 2.28 1.03 0.15", "Se 1.89 -1.12 -0.83", "Pd -0.37 3.96 0.03", "Se 0.25 -4.04 -0.77", "Se 1.85 4.63 -0.73", "Pd -3.01 1.16 -0.10", "Se 3.00 3.31 0.84", "Se 3.11 -2.53 0.64", "Se -3.73 -1.10 -0.80", "Se -2.56 3.33 0.78", "Se -0.93 -5.42 0.77"]}, {"charge": -1, "method": "HSE06", "net_spin_μB": 1, "structure": "One Se lies 1.06 Å inwards and 0.47 Å sideways from a site of Se, with 1 Pt at 2.45 Å and 2 Pd at 2.55 and 2.83 Å. One Pt lies 0.25 Å along the normal and 0.08 Å sideways from a site of Pd, with 4 Se at 2.38, 2.41 (×2) and 2.45 Å. A site of Se is empty, and around it Pd–Pd is 4.03 Å, against 4.08 Å in the perfect sheet. The sheet bends by 0.2 Å across the cell.", "largest_moments_μB": ["Pd 0.50", "Se 0.14", "Se 0.06", "Se 0.06"], "Bader_charges_e": ["Se -0.43", "Pt -0.01"], "one_electron_levels_in_the_gap_eV": {"HSE06": ["0.07: up, filled, 68% on Se, 29% on Pd", "0.12: up, filled, 72% on Se, 27% on Pd", "0.45: up, filled, 69% on Se, 17% on Pd, 14% on Pt", "1.15: up, filled, 55% on Se, 43% on Pd", "1.95: up, empty, 53% on Se, 46% on Pd", "0.11: down, filled, 65% on Se, 32% on Pd", "0.15: down, filled, 71% on Se, 28% on Pd", "0.48: down, filled, 69% on Se, 17% on Pd, 14% on Pt", "1.93: down, empty, 52% on Se, 46% on Pd"], "r²SCAN+rVV10 with spin–orbit coupling": ["0.03: filled", "0.09 (×2): filled", "0.12: filled", "0.43 (×2): filled", "1.04: filled", "1.32: empty", "1.37: empty"]}, "charge_correction_eV": 0.68, "nearest_atoms": ["Se -0.36 0.41 -0.45", "Pt -0.09 -2.02 -0.42", "Se -2.27 -2.59 0.44", "Pd 2.42 0.81 -0.08", "Se 2.11 -1.36 -1.03", "Pd -2.84 0.96 -0.25", "Se 0.47 -4.32 -0.89", "Pd -0.16 3.91 -0.01", "Se -2.28 3.04 0.77", "Se 2.02 4.53 -0.89", "Se 3.15 3.11 0.62", "Se 3.27 -2.71 0.55", "Se -3.61 -1.26 -0.98", "Se -0.78 -5.60 0.68"], "next_states_found": [{"higher_by_eV": {"HSE06": 0.16}, "net_spin_μB": 1, "structure": "One Pt lies 0.15 Å along the normal and 0.28 Å sideways from a site of Pd, with 4 Se at 2.38, 2.41, 2.49 and 2.72 Å. A site of Se is empty, and around it Pd–Se is 3.54 Å, against 3.74 Å in the perfect sheet. The two sites are 2.44 Å apart. The sheet bends by 0.2 Å across the cell."}]}], "lowest_neutral_shapes_of_the_search": [{"method": "r²SCAN+rVV10, roughly, in the small cell", "above_the_lowest_eV": 0.0, "net_spin_μB": 0, "structure": "One Se lies 1.12 Å inwards and 0.57 Å sideways from a site of Se, with 1 Pt at 2.52 Å and 2 Pd at 2.57 and 2.83 Å. One Pt lies 0.21 Å along the normal and 0.12 Å sideways from a site of Pd, with 4 Se at 2.38, 2.40, 2.42 and 2.52 Å. A site of Se is empty, and around it Pd–Pd is 3.95 Å, against 4.06 Å in the perfect sheet."}, {"method": "r²SCAN+rVV10, roughly, in the small cell", "above_the_lowest_eV": 0.63, "net_spin_μB": 0, "structure": "One Se lies 1.58 Å inwards and 0.21 Å sideways from a site of Se, with 1 Se at 2.38 Å, 1 Pt at 2.43 Å and 1 Pd at 2.45 Å. One Pt lies 0.20 Å along the normal and 0.32 Å sideways from a site of Pd, with 4 Se at 2.37, 2.42 (×2) and 2.67 Å. A site of Se is empty, and around it Pd–Se is 3.42 Å, against 3.75 Å in the perfect sheet. The sheet bends by 0.4 Å across the cell."}], "run_times": ["r²SCAN+rVV10 single point in our DFT code (48 atoms): 26 s on 4 vCPUs (AMD EPYC).", "r²SCAN+rVV10 rough relaxations of the search, up to eight in turn, in our DFT code, 20 runs (47 atoms): 114 to 2,036 s each on 4 vCPUs (AMD EPYC 9755).", "relaxations with a learned potential, and not DFT (47 atoms): 11 s on one shared H100.", "r²SCAN+rVV10 single point in our DFT code, 6 runs (71 to 72 atoms): 35 to 185 s each on 16 vCPUs (AMD EPYC, AMD EPYC 9755).", "r²SCAN+rVV10 relaxation in our DFT code, 12 runs (71 atoms): 120 to 728 s each on 16 vCPUs (AMD EPYC 9755, Intel Xeon 6975P-C).", "HSE06 single point in our DFT code (72 atoms): 16 s on one H200.", "HSE06 relaxation in our DFT code, 17 runs (71 atoms): 12 to 37 s each on one H100.", "HSE06 search for a lower electronic state in our DFT code, 5 runs (71 atoms): 27 to 74 s each on one H100.", "r²SCAN+rVV10 search for a lower electronic state in our DFT code, 6 runs (71 atoms): 335 to 1,285 s each on 16 vCPUs (AMD EPYC 9755, Intel Xeon 6975P-C).", "screened hybrid single point in our DFT code (72 atoms): 30 s on one H200.", "screened hybrid single point with a search for a lower electronic state in our DFT code, 4 runs (71 atoms): 61 to 124 s each on one H100.", "rev-vdW-DF2 single point in our DFT code (72 atoms): 23 s on 16 vCPUs (AMD EPYC).", "rev-vdW-DF2 relaxation with a search for a lower electronic state in our DFT code, 4 runs (71 atoms): 91 to 257 s each on 16 vCPUs (AMD EPYC 9755, Intel Xeon Platinum 8488C).", "r²SCAN+rVV10 spin–orbit single point in our DFT code (72 atoms): 17 s on one H100.", "r²SCAN+rVV10 spin–orbit single point with a search for a lower electronic state in our DFT code, 4 runs (71 atoms): 22 to 37 s each on one H100.", "r²SCAN+rVV10 single point in our DFT code (180 atoms): 13 s on one H200.", "r²SCAN+rVV10 relaxation in our DFT code, 4 runs (179 atoms): 29 to 70 s each on one H100."]}